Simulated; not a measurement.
{"material": "amorphous SiO₂/largely crystalline HfO₂ with an oxide layer of 50% B and 50% Mo", "family": "dipole layers between amorphous silica and largely crystalline hafnia", "design": {"dopant": "Mo", "codopant": "B", "share": 50}, "added_cations_1e14_per_cm2": {"B": 3.63, "Mo": 3.63}, "method": "Learned potentials made this structure. NEP89 quenched the two films, and PET-MAD relaxed them, and then, with every mass set to 25 u, melted the middle of the stack at 5000 K, held it at 3200 K for 4.5 ps, cooled it to 1400 K in 9 ps and then to 100 K, and relaxed it. r²SCAN at 500 eV (PAW, Γ point, dipole correction) then relaxed it for up to 12 steps, towards 0.12 eV/Å. Atoms tagged 0 stayed where the potentials put them, and those tagged 2 moved as one body. The undoped stacks' and crystalline oxides' values were calculated beforehand in the DFT code, with the same PAW files. A threshold shift is the vacuum step of a blank, which is the same stack with a layer of HfO₂, less this stack's.", "check_against_measurements": "This method missed its check: for six elements, differences between mean shifts were 0.32 V off, where 0.25 was allowed and predicting no change gives 0.44. That supports a large change's direction, and not its size. The other quantities are unchecked. No measured shift was compared for B. No measured shift was compared for Mo.", "limits": "There is no silicon channel, gate metal or fixed charge, and the layer was put at the interface by hand. The potentials have no explicit long-range electrostatics. PET-MAD's energies favour large dipoles more than r²SCAN's do, so it probably exaggerates differences between layers. The slab's free faces can set its gap. The melt's height is fixed by an assumed volume for each oxide, which the added thickness mostly repeats.", "note": "This is one small glass. Its step scatters from glass to glass by 0.6 to 1.2 V, depending on the layer, so only the mean of many is a prediction. A state's shares are as the DFT code divides it among the atoms, and another division would give other shares.", "zero_of_the_shifts": "The blank only adds HfO₂ to HfO₂, which should shift nothing, yet its vacuum step lies 0.26 ± 0.05 V from that of the stack with no layer, for an unknown cause. So the zero of these shifts is unsure by about that much, and those from the blank were mostly more negative than the measured ones. This layer's mean shift is negative from the blank and positive from the stack with no layer, so the calculation doesn't show which way it moves a threshold.", "threshold_shift_of_all_cells_V": {"mean": -0.224, "standard_error": 0.072, "cells": 122, "mean_from_the_stack_with_no_layer": 0.048}, "r2SCAN": {"vacuum_step_hafnia_less_silica_eV": -1.707, "slab_gap_eV": 2.286, "highest_filled_state_shares": {"Si": 0.0, "O": 0.93, "Hf": 0.06, "B": 0.0, "Mo": 0.0}, "lowest_empty_state_shares": {"Si": 0.0, "O": 0.38, "Hf": 0.02, "B": 0.01, "Mo": 0.59}, "threshold_shift_V": -0.088, "largest_force_left_eV_per_angstrom": 0.095, "dopants": {"B": {"effective_coordination_number": 2.98, "oxygen_bond_angstrom": 1.365, "share_of_its_oxygens_on_Si": 0.27, "share_of_its_oxygens_on_Hf": 0.55}, "Mo": {"effective_coordination_number": 3.85, "oxygen_bond_angstrom": 1.768, "share_of_its_oxygens_on_Si": 0.06, "share_of_its_oxygens_on_Hf": 0.5}}, "Si_O_Si_bridges": 46, "oxygens_on_one_Si": 4, "O_O_bonds": 0}, "structure_from_the_learned_potentials": {"cell_angstrom": [10.5, 10.5, 30.0], "elements": "Si O O Si O O Si O O O O O O O O O O O Si Si O Si O O O O Si Si O O Si O O Si Si O Si O Si Si O O O O Si Si O O O O O O O Si Si O O O Si Si Si O O Si O O O Si O O O Si O O O O Hf O O O O Hf O O O O Hf O O O O O O Hf O Hf O O Hf O O O O Hf Hf Hf Hf Hf O Hf Hf Hf Hf O Hf Hf Hf O Hf O O O O Hf O Hf O O O O O O O O O O Hf O O Hf O Hf O O O B O O O O B O O O O Mo O B Mo O Mo O O B Mo O O O O O", "tags": "00100110100011011001000010011011101100100111100001101101110010010111010111121121111211222212122221221222112121112122112211122111221212221122211211111111111111111111111111", "positions_angstrom": [[9.808, 4.388, 6.21], [6.827, 3.411, 8.004], [9.702, 7.002, 12.272], [0.954, 9.727, 6.658], [6.502, 7.398, 5.662], [4.75, 6.727, 10.181], [2.96, 4.472, 9.31], [2.878, 5.903, 8.566], [8.644, 7.655, 9.951], [0.759, 0.532, 5.672], [5.803, 4.938, 6.214], [9.678, 7.114, 7.666], [6.914, 7.183, 11.955], [4.269, 1.297, 11.794], [9.866, 4.404, 7.825], [2.977, 8.321, 9.351], [9.476, 1.359, 12.174], [4.779, 7.23, 7.499], [6.358, 0.833, 6.646], [8.54, 0.328, 11.342], [8.28, 4.0, 5.816], [10.03, 7.358, 6.103], [0.396, 3.266, 5.718], [7.738, 0.859, 7.545], [6.38, 4.815, 10.228], [0.888, 8.255, 5.977], [6.811, 3.658, 6.408], [9.678, 8.116, 11.128], [2.883, 9.668, 11.515], [4.859, 0.7, 7.362], [10.483, 4.099, 9.322], [2.781, 7.096, 11.805], [6.313, 2.739, 12.788], [3.263, 0.778, 7.796], [5.862, 3.588, 9.293], [3.165, 4.685, 10.919], [3.914, 7.117, 8.842], [10.159, 9.804, 7.68], [5.846, 1.657, 11.645], [6.037, 6.415, 6.857], [4.265, 3.652, 8.823], [1.082, 2.86, 12.763], [6.054, 2.27, 10.176], [1.553, 3.787, 9.042], [3.935, 6.015, 11.435], [0.844, 1.93, 6.523], [7.196, 6.24, 8.016], [6.655, 10.052, 5.665], [10.175, 5.834, 5.536], [1.498, 1.207, 11.028], [10.165, 5.298, 10.409], [2.39, 1.992, 7.086], [0.696, 8.376, 10.623], [3.015, 0.669, 10.958], [7.415, 8.677, 6.059], [9.029, 9.388, 11.822], [10.084, 2.864, 10.303], [3.359, 0.836, 9.391], [9.21, 0.554, 8.192], [8.287, 7.394, 8.434], [0.286, 2.107, 11.576], [6.299, 2.237, 5.801], [8.869, 8.301, 5.415], [2.294, 8.344, 10.845], [10.222, 1.77, 7.722], [8.054, 4.925, 12.122], [6.953, 0.46, 11.685], [6.639, 5.576, 11.646], [7.6, 8.695, 7.701], [8.913, 0.422, 9.761], [2.43, 9.941, 7.326], [9.604, 5.428, 11.974], [5.232, 2.693, 17.363], [8.022, 5.031, 19.022], [6.183, 5.627, 20.859], [6.213, 8.986, 24.574], [6.21, 4.11, 18.686], [4.746, 8.406, 19.903], [2.715, 8.989, 24.576], [6.433, 2.588, 20.049], [2.403, 7.56, 19.856], [9.512, 9.306, 19.221], [9.965, 8.847, 17.298], [4.46, 6.583, 22.571], [5.145, 5.535, 12.428], [0.548, 5.251, 18.672], [4.458, 2.586, 24.148], [9.711, 6.547, 24.533], [0.962, 9.308, 22.763], [2.712, 3.734, 24.585], [2.709, 3.94, 17.854], [6.209, 1.293, 24.519], [9.469, 2.67, 20.3], [2.712, 10.423, 23.042], [0.954, 1.338, 22.563], [6.214, 10.424, 23.046], [4.458, 1.333, 22.562], [0.943, 10.119, 19.225], [9.713, 10.428, 23.049], [9.713, 8.991, 24.58], [9.704, 5.303, 21.033], [4.463, 9.306, 22.757], [7.962, 1.337, 22.566], [4.463, 7.84, 24.152], [0.721, 1.464, 20.126], [7.972, 1.414, 20.524], [0.959, 2.586, 24.153], [1.527, 4.854, 16.457], [6.206, 3.734, 24.575], [0.932, 6.213, 20.361], [8.121, 6.439, 20.432], [9.671, 3.756, 18.284], [7.964, 7.84, 24.153], [9.947, 7.652, 20.211], [6.21, 5.174, 23.052], [2.71, 5.175, 23.058], [4.32, 6.499, 20.385], [1.043, 6.786, 16.003], [0.962, 7.842, 24.158], [9.71, 1.295, 24.523], [6.449, 4.93, 16.674], [2.505, 2.469, 19.85], [2.861, 0.18, 20.921], [9.712, 5.177, 23.059], [7.965, 6.586, 22.57], [2.885, 9.417, 19.3], [9.637, 0.088, 20.916], [6.148, 0.153, 20.863], [7.962, 4.06, 22.765], [7.966, 9.308, 22.76], [2.725, 5.331, 20.953], [2.712, 6.547, 24.529], [7.981, 0.167, 18.927], [2.708, 1.292, 24.513], [0.961, 4.061, 22.771], [6.215, 6.544, 24.523], [6.184, 9.561, 18.939], [7.805, 3.194, 17.273], [4.457, 4.057, 22.76], [7.96, 2.588, 24.152], [9.709, 3.737, 24.585], [4.479, 1.615, 20.446], [5.703, 1.617, 14.737], [0.958, 6.588, 22.575], [2.448, 8.94, 17.321], [0.952, 3.963, 13.553], [0.973, 9.402, 14.913], [5.376, 8.126, 17.342], [0.308, 2.136, 18.349], [4.93, 8.86, 13.341], [6.421, 2.634, 14.137], [7.598, 8.142, 19.396], [10.252, 4.147, 16.458], [3.503, 0.724, 16.235], [7.164, 3.497, 14.896], [0.989, 8.534, 16.35], [6.164, 6.868, 15.041], [3.097, 3.437, 19.019], [5.258, 6.534, 16.654], [1.771, 4.202, 14.604], [5.109, 1.183, 16.437], [4.351, 3.617, 19.607], [5.051, 5.857, 18.51], [7.21, 3.83, 16.219], [6.385, 8.038, 13.572], [7.502, 9.178, 14.105], [6.214, 10.41, 17.011], [10.448, 4.823, 13.189], [3.662, 6.197, 16.164], [4.434, 0.35, 18.855]]}, "structure_after_r2SCAN": {"cell_angstrom": [10.5, 10.5, 30.0], "elements": "Si O O Si O O Si O O O O O O O O O O O Si Si O Si O O O O Si Si O O Si O O Si Si O Si O Si Si O O O O Si Si O O O O O O O Si Si O O O Si Si Si O O Si O O O Si O O O Si O O O O Hf O O O O Hf O O O O Hf O O O O O O Hf O Hf O O Hf O O O O Hf Hf Hf Hf Hf O Hf Hf Hf Hf O Hf Hf Hf O Hf O O O O Hf O Hf O O O O O O O O O O Hf O O Hf O Hf O O O B O O O O B O O O O Mo O B Mo O Mo O O B Mo O O O O O", "tags": "00100110100011011001000010011011101100100111100001101101110010010111010111121121111211222212122221221222112121112122112211122111221212221122211211111111111111111111111111", "positions_angstrom": [[9.808, 4.388, 6.21], [6.827, 3.411, 8.004], [9.658, 6.948, 12.282], [0.954, 9.727, 6.658], [6.502, 7.398, 5.662], [4.732, 6.712, 10.188], [2.947, 4.462, 9.293], [2.878, 5.903, 8.566], [8.606, 7.619, 9.964], [0.759, 0.532, 5.672], [5.803, 4.938, 6.214], [9.678, 7.114, 7.666], [6.845, 7.127, 11.997], [4.213, 1.255, 11.759], [9.866, 4.404, 7.825], [2.958, 8.304, 9.364], [9.439, 1.322, 12.144], [4.779, 7.23, 7.499], [6.358, 0.833, 6.646], [8.503, 0.284, 11.331], [8.28, 4.0, 5.816], [10.03, 7.358, 6.103], [0.396, 3.266, 5.718], [7.738, 0.859, 7.545], [6.32, 4.773, 10.231], [0.888, 8.255, 5.977], [6.811, 3.658, 6.408], [9.634, 8.074, 11.15], [2.789, 9.656, 11.523], [4.859, 0.7, 7.362], [10.466, 4.087, 9.314], [2.756, 7.086, 11.807], [6.191, 2.721, 12.682], [3.263, 0.778, 7.796], [5.848, 3.55, 9.28], [3.124, 4.675, 10.901], [3.914, 7.117, 8.842], [10.159, 9.804, 7.68], [5.787, 1.592, 11.574], [6.037, 6.415, 6.857], [4.265, 3.652, 8.823], [1.04, 2.803, 12.713], [6.021, 2.194, 10.107], [1.537, 3.776, 9.04], [3.892, 5.996, 11.423], [0.844, 1.93, 6.523], [7.196, 6.24, 8.016], [6.655, 10.052, 5.665], [10.175, 5.834, 5.536], [1.44, 1.191, 10.93], [10.132, 5.278, 10.4], [2.39, 1.992, 7.086], [0.646, 8.326, 10.627], [2.953, 0.64, 10.932], [7.415, 8.677, 6.059], [8.966, 9.343, 11.836], [10.029, 2.848, 10.27], [3.359, 0.798, 9.385], [9.21, 0.554, 8.192], [8.287, 7.394, 8.434], [0.236, 2.068, 11.523], [6.299, 2.237, 5.801], [8.869, 8.301, 5.415], [2.245, 8.322, 10.842], [10.222, 1.77, 7.722], [7.989, 4.881, 12.09], [6.916, 0.422, 11.661], [6.574, 5.53, 11.648], [7.6, 8.695, 7.701], [8.901, 0.374, 9.756], [2.43, 9.941, 7.326], [9.532, 5.383, 11.946], [4.396, 2.649, 17.226], [7.19, 4.931, 18.864], [5.316, 5.5, 20.656], [5.333, 8.866, 24.383], [5.355, 4.037, 18.575], [3.881, 8.307, 19.749], [1.835, 8.868, 24.385], [5.592, 2.46, 19.864], [1.55, 7.414, 19.563], [8.648, 9.199, 18.984], [9.148, 8.832, 17.054], [3.58, 6.463, 22.381], [5.08, 5.493, 12.428], [-0.32, 5.102, 18.524], [3.578, 2.465, 23.957], [8.831, 6.427, 24.342], [0.082, 9.188, 22.572], [1.832, 3.614, 24.394], [1.89, 3.908, 17.84], [5.329, 1.172, 24.328], [8.629, 2.538, 20.116], [1.832, 10.303, 22.851], [0.074, 1.217, 22.372], [5.334, 10.303, 22.855], [3.578, 1.212, 22.371], [0.085, 9.965, 19.073], [8.833, 10.307, 22.858], [8.833, 8.87, 24.39], [8.838, 5.21, 20.852], [3.583, 9.186, 22.566], [7.082, 1.216, 22.376], [3.583, 7.719, 23.961], [-0.1, 1.297, 19.977], [7.124, 1.294, 20.335], [0.079, 2.465, 23.962], [0.737, 4.75, 16.432], [5.326, 3.614, 24.384], [0.064, 6.113, 20.174], [7.262, 6.346, 20.238], [8.849, 3.583, 18.127], [7.084, 7.719, 23.962], [9.08, 7.536, 19.962], [5.33, 5.054, 22.861], [1.83, 5.054, 22.867], [3.445, 6.404, 20.19], [0.247, 6.679, 15.977], [0.082, 7.721, 23.967], [8.83, 1.175, 24.332], [5.669, 4.899, 16.581], [1.654, 2.39, 19.79], [1.97, 0.054, 20.725], [8.832, 5.057, 22.868], [7.085, 6.465, 22.38], [2.035, 9.299, 19.082], [8.764, -0.052, 20.724], [5.288, 0.036, 20.679], [7.082, 3.939, 22.575], [7.086, 9.188, 22.569], [1.845, 5.234, 20.77], [1.832, 6.426, 24.338], [7.124, 0.063, 18.732], [1.828, 1.172, 24.323], [0.081, 3.941, 22.58], [5.335, 6.424, 24.332], [5.321, 9.471, 18.743], [6.994, 3.105, 17.143], [3.577, 3.936, 22.57], [7.08, 2.468, 23.962], [8.829, 3.616, 24.394], [3.629, 1.488, 20.268], [5.225, 1.753, 14.595], [0.078, 6.468, 22.384], [1.6, 8.988, 17.081], [0.77, 3.826, 13.567], [0.182, 9.169, 14.609], [4.484, 8.1, 17.225], [-0.481, 1.974, 18.199], [4.997, 9.055, 13.185], [6.03, 2.716, 14.026], [6.736, 8.039, 19.171], [9.507, 3.963, 16.307], [2.851, 0.734, 15.799], [6.631, 3.668, 14.788], [0.172, 8.457, 16.128], [5.549, 6.921, 14.997], [2.258, 3.374, 18.992], [4.493, 6.509, 16.501], [1.409, 3.996, 14.735], [4.417, 1.21, 16.177], [3.525, 3.524, 19.543], [4.184, 5.785, 18.332], [6.497, 3.868, 16.127], [6.228, 7.979, 13.582], [7.462, 8.91, 14.245], [5.392, 10.372, 16.819], [10.311, 4.709, 13.159], [2.944, 6.172, 15.902], [3.561, 0.247, 18.673]]}, "run_times": ["melt and quench of 2 cells with the learned potential PET-MAD, 64 runs (170 atoms): 2,168 to 5,358 s each on 4 vCPUs (AMD EPYC, Intel Xeon).", "r²SCAN relaxation, 128 runs (170 atoms): 112 to 1,341 s each on 16 vCPUs (AMD EPYC, Intel Xeon).", "HSE06 single point, 4 runs (170 atoms): 652 to 922 s each on 16 vCPUs (AMD EPYC, Intel Xeon)."]}